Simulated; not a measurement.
{"series": "A molecule breaks one of a surface atom's bonds (the etchant: HF; the proton's relay: HF; the surface: amorphous Si₃N₄ with 4.3 NH₂ and 4.3 NH per nm²; the site: 3; the atom's end groups at first: F; the kind of bond: one to the solid; the earlier steps' gas: HF)", "what_changes": "the number of earlier steps on that atom", "about": "These values are gathered from the members' own records, and the series may have further members that aren't given here. A pair of members is compared in the methods that have both. The methods disagree on it if two put it in opposite orders, each by more than any stated margin, and it's otherwise too close to tell if one is within that margin. Signs are counted likewise. A percentage is null where the mean size is within the margin. Agreement between methods doesn't show that they're right.", "quantities": [{"quantity": "the barrier from the lowest earlier minimum on the surface to the saddle, in eV", "methods_and_checks": [{"for": ["0, (*N)₃SiF, bond to *N (a back bond)"], "about": "Plane-wave PAW DFT on slabs in VASP 6.6.1, with no zero-point terms. A learned potential proposed the structures, r²SCAN+rVV10 converged them, and any other method is a single point on those. Where 17 saddles from the same search were set against experiments, mostly for small molecules on silicon and metals, r²SCAN+rVV10's energy from the gas was off by 0.38 eV on average (70% of their mean size), and too low in 16. Against seven measured activation energies of eliminations from silanes, halodisilanes and germanes in the gas, r²SCAN+rVV10 with zero-point terms was off by 0.18 eV on average (8%), and missed our mark on the changes between like reactions (0.28 eV off, or about 100% of their mean size). On those molecules ωB97M-V (7%) and CCSD(T) (5%) met our marks. The highest step of one atom's removal didn't predict the measured activation energies of eight whole etches of Si and SiO₂, and missed our mark. Three of those, all by halogens or their atoms, had a stage for which no path to a stable product was found, and the other five were off by 0.8 eV on average (about 80%). These checks, and any counts of repeated searches, are from calculations in our DFT code, another code. The quickest 26 of 28 steps that were searched afresh in both codes had the same sort of outcome, though in one a search found only a part of the path. Their r²SCAN+rVV10 barriers and other energies differed by a mean 0.018 eV (under 2%), and by at most 0.05 eV but for two reaction energies (0.13 and 0.28 eV), whose searches probably found different products. The other 2 weren't compared. RPBE has no dispersion term, so can put a state that dispersion binds, as it does a large adsorbed molecule, far too high. The methods' agreement is therefore also counted without it."}, {"for": ["1, (*N)₂SiF₂, bond to *N (a back bond)", "2, (*N)SiF₃, bond to *N (a back bond)"], "about": "Plane-wave PAW DFT on slabs in VASP 6.6.1, with no zero-point terms. A learned potential proposed the structures, r²SCAN+rVV10 converged them, and any other method is a single point on those. Where 17 saddles from the same search were set against experiments, mostly for small molecules on silicon and metals, r²SCAN+rVV10's energy from the gas was off by 0.38 eV on average (70% of their mean size), and too low in 16. Against seven measured activation energies of eliminations from silanes, halodisilanes and germanes in the gas, r²SCAN+rVV10 with zero-point terms was off by 0.18 eV on average (8%), and missed our mark on the changes between like reactions (0.28 eV off, or about 100% of their mean size). On those molecules ωB97M-V (7%) and CCSD(T) (5%) met our marks. The highest step of one atom's removal didn't predict the measured activation energies of eight whole etches of Si and SiO₂, and missed our mark. Three of those, all by halogens or their atoms, had a stage for which no path to a stable product was found, and the other five were off by 0.8 eV on average (about 80%). These checks, and any counts of repeated searches, are from calculations in our DFT code, another code. The quickest 26 of 28 steps that were searched afresh in both codes had the same sort of outcome, though in one a search found only a part of the path. Their r²SCAN+rVV10 barriers and other energies differed by a mean 0.018 eV (under 2%), and by at most 0.05 eV but for two reaction energies (0.13 and 0.28 eV), whose searches probably found different products. The other 2 weren't compared. RPBE has no dispersion term, so can put a state that dispersion binds, as it does a large adsorbed molecule, far too high. The methods' agreement is therefore also counted without it. A value “on a cluster” is a hybrid's on the slab, corrected to the named method on a cluster that is cut from it, and so isn't independent of that hybrid's."}], "members": [{"member": "0, (*N)₃SiF, bond to *N (a back bond)", "note": "Its own record lists a doubt. In its adsorbed complex a proton is shared or has passed to a base.", "r²SCAN+rVV10": 2.2, "HSE06-D3(BJ)": 2.31, "rev-vdW-DF2": 2.19, "RPBE": 2.17}, {"member": "1, (*N)₂SiF₂, bond to *N (a back bond)", "note": "Its own record lists a doubt. In its adsorbed complex a proton is shared or has passed to a base.", "r²SCAN+rVV10": 1.48, "HSE06-D3(BJ)": 1.64, "rev-vdW-DF2": 1.48, "RPBE": 1.59, "ωB97M-V on a cluster": 1.55}, {"member": "2, (*N)SiF₃, bond to *N (a back bond)", "note": "Only a part of the step has a saddle. On its path the second molecule reacts by itself, and relays no proton, and the first only takes its place afterwards."}], "agreement": {"margin": 0.03, "all methods but RPBE and ωB97M-V on a cluster": {"on_each_member's_sign": {"agree": 2, "disagree": 0}, "on_each_pair's_order": {"agree": 1, "disagree": 0}}, "all methods": {"on_each_member's_sign": {"agree": 2, "disagree": 0}, "on_each_pair's_order": {"agree": 1, "disagree": 0}}, "HSE06-D3(BJ) against r²SCAN+rVV10": {"on_each_member's_sign": {"agree": 2, "disagree": 0}, "on_each_pair's_order": {"agree": 1, "disagree": 0}, "mean_difference": 0.135, "mean_absolute_difference_as_percent_of_the_mean_size": 7.3, "mean_absolute_difference_in_changes_between_members_as_percent_of_their_mean_size": 6.9}, "rev-vdW-DF2 against r²SCAN+rVV10": {"on_each_member's_sign": {"agree": 2, "disagree": 0}, "on_each_pair's_order": {"agree": 1, "disagree": 0}, "mean_difference": -0.005, "mean_absolute_difference_as_percent_of_the_mean_size": 0.3, "mean_absolute_difference_in_changes_between_members_as_percent_of_their_mean_size": 1.4}, "RPBE against r²SCAN+rVV10": {"on_each_member's_sign": {"agree": 2, "disagree": 0}, "on_each_pair's_order": {"agree": 1, "disagree": 0}, "mean_difference": 0.04, "mean_absolute_difference_as_percent_of_the_mean_size": 3.8, "mean_absolute_difference_in_changes_between_members_as_percent_of_their_mean_size": 19.4}}}, {"quantity": "the largest rise on the whole way from the reactants to the products, any desorption included, in eV", "methods_and_checks": [{"for": ["0, (*N)₃SiF, bond to *N (a back bond)"], "about": "Plane-wave PAW DFT on slabs in VASP 6.6.1, with no zero-point terms. A learned potential proposed the structures, r²SCAN+rVV10 converged them, and any other method is a single point on those. Where 17 saddles from the same search were set against experiments, mostly for small molecules on silicon and metals, r²SCAN+rVV10's energy from the gas was off by 0.38 eV on average (70% of their mean size), and too low in 16. Against seven measured activation energies of eliminations from silanes, halodisilanes and germanes in the gas, r²SCAN+rVV10 with zero-point terms was off by 0.18 eV on average (8%), and missed our mark on the changes between like reactions (0.28 eV off, or about 100% of their mean size). On those molecules ωB97M-V (7%) and CCSD(T) (5%) met our marks. The highest step of one atom's removal didn't predict the measured activation energies of eight whole etches of Si and SiO₂, and missed our mark. Three of those, all by halogens or their atoms, had a stage for which no path to a stable product was found, and the other five were off by 0.8 eV on average (about 80%). These checks, and any counts of repeated searches, are from calculations in our DFT code, another code. The quickest 26 of 28 steps that were searched afresh in both codes had the same sort of outcome, though in one a search found only a part of the path. Their r²SCAN+rVV10 barriers and other energies differed by a mean 0.018 eV (under 2%), and by at most 0.05 eV but for two reaction energies (0.13 and 0.28 eV), whose searches probably found different products. The other 2 weren't compared. RPBE has no dispersion term, so can put a state that dispersion binds, as it does a large adsorbed molecule, far too high. The methods' agreement is therefore also counted without it."}, {"for": ["1, (*N)₂SiF₂, bond to *N (a back bond)", "2, (*N)SiF₃, bond to *N (a back bond)"], "about": "Plane-wave PAW DFT on slabs in VASP 6.6.1, with no zero-point terms. A learned potential proposed the structures, r²SCAN+rVV10 converged them, and any other method is a single point on those. Where 17 saddles from the same search were set against experiments, mostly for small molecules on silicon and metals, r²SCAN+rVV10's energy from the gas was off by 0.38 eV on average (70% of their mean size), and too low in 16. Against seven measured activation energies of eliminations from silanes, halodisilanes and germanes in the gas, r²SCAN+rVV10 with zero-point terms was off by 0.18 eV on average (8%), and missed our mark on the changes between like reactions (0.28 eV off, or about 100% of their mean size). On those molecules ωB97M-V (7%) and CCSD(T) (5%) met our marks. The highest step of one atom's removal didn't predict the measured activation energies of eight whole etches of Si and SiO₂, and missed our mark. Three of those, all by halogens or their atoms, had a stage for which no path to a stable product was found, and the other five were off by 0.8 eV on average (about 80%). These checks, and any counts of repeated searches, are from calculations in our DFT code, another code. The quickest 26 of 28 steps that were searched afresh in both codes had the same sort of outcome, though in one a search found only a part of the path. Their r²SCAN+rVV10 barriers and other energies differed by a mean 0.018 eV (under 2%), and by at most 0.05 eV but for two reaction energies (0.13 and 0.28 eV), whose searches probably found different products. The other 2 weren't compared. RPBE has no dispersion term, so can put a state that dispersion binds, as it does a large adsorbed molecule, far too high. The methods' agreement is therefore also counted without it. A value “on a cluster” is a hybrid's on the slab, corrected to the named method on a cluster that is cut from it, and so isn't independent of that hybrid's."}], "members": [{"member": "0, (*N)₃SiF, bond to *N (a back bond)", "note": "Its own record lists a doubt. In its adsorbed complex a proton is shared or has passed to a base.", "r²SCAN+rVV10": 2.2, "HSE06-D3(BJ)": 2.31, "rev-vdW-DF2": 2.19, "RPBE": 2.17}, {"member": "1, (*N)₂SiF₂, bond to *N (a back bond)", "note": "Its own record lists a doubt. In its adsorbed complex a proton is shared or has passed to a base.", "r²SCAN+rVV10": 1.48, "HSE06-D3(BJ)": 1.64, "rev-vdW-DF2": 1.56, "RPBE": 1.59, "ωB97M-V on a cluster": 1.55}, {"member": "2, (*N)SiF₃, bond to *N (a back bond)", "note": "Only a part of the step has a saddle. On its path the second molecule reacts by itself, and relays no proton, and the first only takes its place afterwards."}], "agreement": {"margin": 0.03, "all methods but RPBE and ωB97M-V on a cluster": {"on_each_member's_sign": {"agree": 2, "disagree": 0}, "on_each_pair's_order": {"agree": 1, "disagree": 0}}, "all methods": {"on_each_member's_sign": {"agree": 2, "disagree": 0}, "on_each_pair's_order": {"agree": 1, "disagree": 0}}, "HSE06-D3(BJ) against r²SCAN+rVV10": {"on_each_member's_sign": {"agree": 2, "disagree": 0}, "on_each_pair's_order": {"agree": 1, "disagree": 0}, "mean_difference": 0.135, "mean_absolute_difference_as_percent_of_the_mean_size": 7.3, "mean_absolute_difference_in_changes_between_members_as_percent_of_their_mean_size": 6.9}, "rev-vdW-DF2 against r²SCAN+rVV10": {"on_each_member's_sign": {"agree": 2, "disagree": 0}, "on_each_pair's_order": {"agree": 1, "disagree": 0}, "mean_difference": 0.035, "mean_absolute_difference_as_percent_of_the_mean_size": 2.4, "mean_absolute_difference_in_changes_between_members_as_percent_of_their_mean_size": 12.5}, "RPBE against r²SCAN+rVV10": {"on_each_member's_sign": {"agree": 2, "disagree": 0}, "on_each_pair's_order": {"agree": 1, "disagree": 0}, "mean_difference": 0.04, "mean_absolute_difference_as_percent_of_the_mean_size": 3.8, "mean_absolute_difference_in_changes_between_members_as_percent_of_their_mean_size": 19.4}}}, {"quantity": "the saddle's energy from the gas, in eV", "methods_and_checks": [{"for": ["0, (*N)₃SiF, bond to *N (a back bond)"], "about": "Plane-wave PAW DFT on slabs in VASP 6.6.1, with no zero-point terms. A learned potential proposed the structures, r²SCAN+rVV10 converged them, and any other method is a single point on those. Where 17 saddles from the same search were set against experiments, mostly for small molecules on silicon and metals, r²SCAN+rVV10's energy from the gas was off by 0.38 eV on average (70% of their mean size), and too low in 16. Against seven measured activation energies of eliminations from silanes, halodisilanes and germanes in the gas, r²SCAN+rVV10 with zero-point terms was off by 0.18 eV on average (8%), and missed our mark on the changes between like reactions (0.28 eV off, or about 100% of their mean size). On those molecules ωB97M-V (7%) and CCSD(T) (5%) met our marks. The highest step of one atom's removal didn't predict the measured activation energies of eight whole etches of Si and SiO₂, and missed our mark. Three of those, all by halogens or their atoms, had a stage for which no path to a stable product was found, and the other five were off by 0.8 eV on average (about 80%). These checks, and any counts of repeated searches, are from calculations in our DFT code, another code. The quickest 26 of 28 steps that were searched afresh in both codes had the same sort of outcome, though in one a search found only a part of the path. Their r²SCAN+rVV10 barriers and other energies differed by a mean 0.018 eV (under 2%), and by at most 0.05 eV but for two reaction energies (0.13 and 0.28 eV), whose searches probably found different products. The other 2 weren't compared. RPBE has no dispersion term, so can put a state that dispersion binds, as it does a large adsorbed molecule, far too high. The methods' agreement is therefore also counted without it."}, {"for": ["1, (*N)₂SiF₂, bond to *N (a back bond)", "2, (*N)SiF₃, bond to *N (a back bond)"], "about": "Plane-wave PAW DFT on slabs in VASP 6.6.1, with no zero-point terms. A learned potential proposed the structures, r²SCAN+rVV10 converged them, and any other method is a single point on those. Where 17 saddles from the same search were set against experiments, mostly for small molecules on silicon and metals, r²SCAN+rVV10's energy from the gas was off by 0.38 eV on average (70% of their mean size), and too low in 16. Against seven measured activation energies of eliminations from silanes, halodisilanes and germanes in the gas, r²SCAN+rVV10 with zero-point terms was off by 0.18 eV on average (8%), and missed our mark on the changes between like reactions (0.28 eV off, or about 100% of their mean size). On those molecules ωB97M-V (7%) and CCSD(T) (5%) met our marks. The highest step of one atom's removal didn't predict the measured activation energies of eight whole etches of Si and SiO₂, and missed our mark. Three of those, all by halogens or their atoms, had a stage for which no path to a stable product was found, and the other five were off by 0.8 eV on average (about 80%). These checks, and any counts of repeated searches, are from calculations in our DFT code, another code. The quickest 26 of 28 steps that were searched afresh in both codes had the same sort of outcome, though in one a search found only a part of the path. Their r²SCAN+rVV10 barriers and other energies differed by a mean 0.018 eV (under 2%), and by at most 0.05 eV but for two reaction energies (0.13 and 0.28 eV), whose searches probably found different products. The other 2 weren't compared. RPBE has no dispersion term, so can put a state that dispersion binds, as it does a large adsorbed molecule, far too high. The methods' agreement is therefore also counted without it. A value “on a cluster” is a hybrid's on the slab, corrected to the named method on a cluster that is cut from it, and so isn't independent of that hybrid's."}], "members": [{"member": "0, (*N)₃SiF, bond to *N (a back bond)", "note": "Its own record lists a doubt. In its adsorbed complex a proton is shared or has passed to a base.", "r²SCAN+rVV10": 0.37, "HSE06-D3(BJ)": 0.63, "rev-vdW-DF2": 0.44, "RPBE": 1.16}, {"member": "1, (*N)₂SiF₂, bond to *N (a back bond)", "note": "Its own record lists a doubt. In its adsorbed complex a proton is shared or has passed to a base.", "r²SCAN+rVV10": -0.21, "HSE06-D3(BJ)": 0.09, "rev-vdW-DF2": -0.13, "RPBE": 0.7, "ωB97M-V on a cluster": 0.08}, {"member": "2, (*N)SiF₃, bond to *N (a back bond)", "note": "Only a part of the step has a saddle. On its path the second molecule reacts by itself, and relays no proton, and the first only takes its place afterwards."}], "agreement": {"margin": 0.03, "all methods but RPBE and ωB97M-V on a cluster": {"on_each_member's_sign": {"agree": 1, "disagree": 1}, "on_each_pair's_order": {"agree": 1, "disagree": 0}}, "all methods": {"on_each_member's_sign": {"agree": 1, "disagree": 1}, "on_each_pair's_order": {"agree": 1, "disagree": 0}}, "HSE06-D3(BJ) against r²SCAN+rVV10": {"on_each_member's_sign": {"agree": 1, "disagree": 1}, "on_each_pair's_order": {"agree": 1, "disagree": 0}, "mean_difference": 0.28, "mean_absolute_difference_as_percent_of_the_mean_size": 96.6, "mean_absolute_difference_in_changes_between_members_as_percent_of_their_mean_size": 6.9}, "rev-vdW-DF2 against r²SCAN+rVV10": {"on_each_member's_sign": {"agree": 2, "disagree": 0}, "on_each_pair's_order": {"agree": 1, "disagree": 0}, "mean_difference": 0.075, "mean_absolute_difference_as_percent_of_the_mean_size": 25.9, "mean_absolute_difference_in_changes_between_members_as_percent_of_their_mean_size": 1.7}, "RPBE against r²SCAN+rVV10": {"on_each_member's_sign": {"agree": 1, "disagree": 1}, "on_each_pair's_order": {"agree": 1, "disagree": 0}, "mean_difference": 0.85, "mean_absolute_difference_as_percent_of_the_mean_size": 293.1, "mean_absolute_difference_in_changes_between_members_as_percent_of_their_mean_size": 20.7}}}, {"quantity": "the adsorption energy, in eV", "methods_and_checks": [{"for": ["0, (*N)₃SiF, bond to *N (a back bond)"], "about": "Plane-wave PAW DFT on slabs in VASP 6.6.1, with no zero-point terms. A learned potential proposed the structures, r²SCAN+rVV10 converged them, and any other method is a single point on those. Where 17 saddles from the same search were set against experiments, mostly for small molecules on silicon and metals, r²SCAN+rVV10's energy from the gas was off by 0.38 eV on average (70% of their mean size), and too low in 16. Against seven measured activation energies of eliminations from silanes, halodisilanes and germanes in the gas, r²SCAN+rVV10 with zero-point terms was off by 0.18 eV on average (8%), and missed our mark on the changes between like reactions (0.28 eV off, or about 100% of their mean size). On those molecules ωB97M-V (7%) and CCSD(T) (5%) met our marks. The highest step of one atom's removal didn't predict the measured activation energies of eight whole etches of Si and SiO₂, and missed our mark. Three of those, all by halogens or their atoms, had a stage for which no path to a stable product was found, and the other five were off by 0.8 eV on average (about 80%). These checks, and any counts of repeated searches, are from calculations in our DFT code, another code. The quickest 26 of 28 steps that were searched afresh in both codes had the same sort of outcome, though in one a search found only a part of the path. Their r²SCAN+rVV10 barriers and other energies differed by a mean 0.018 eV (under 2%), and by at most 0.05 eV but for two reaction energies (0.13 and 0.28 eV), whose searches probably found different products. The other 2 weren't compared. RPBE has no dispersion term, so can put a state that dispersion binds, as it does a large adsorbed molecule, far too high. The methods' agreement is therefore also counted without it."}, {"for": ["1, (*N)₂SiF₂, bond to *N (a back bond)", "2, (*N)SiF₃, bond to *N (a back bond)"], "about": "Plane-wave PAW DFT on slabs in VASP 6.6.1, with no zero-point terms. A learned potential proposed the structures, r²SCAN+rVV10 converged them, and any other method is a single point on those. Where 17 saddles from the same search were set against experiments, mostly for small molecules on silicon and metals, r²SCAN+rVV10's energy from the gas was off by 0.38 eV on average (70% of their mean size), and too low in 16. Against seven measured activation energies of eliminations from silanes, halodisilanes and germanes in the gas, r²SCAN+rVV10 with zero-point terms was off by 0.18 eV on average (8%), and missed our mark on the changes between like reactions (0.28 eV off, or about 100% of their mean size). On those molecules ωB97M-V (7%) and CCSD(T) (5%) met our marks. The highest step of one atom's removal didn't predict the measured activation energies of eight whole etches of Si and SiO₂, and missed our mark. Three of those, all by halogens or their atoms, had a stage for which no path to a stable product was found, and the other five were off by 0.8 eV on average (about 80%). These checks, and any counts of repeated searches, are from calculations in our DFT code, another code. The quickest 26 of 28 steps that were searched afresh in both codes had the same sort of outcome, though in one a search found only a part of the path. Their r²SCAN+rVV10 barriers and other energies differed by a mean 0.018 eV (under 2%), and by at most 0.05 eV but for two reaction energies (0.13 and 0.28 eV), whose searches probably found different products. The other 2 weren't compared. RPBE has no dispersion term, so can put a state that dispersion binds, as it does a large adsorbed molecule, far too high. The methods' agreement is therefore also counted without it. A value “on a cluster” is a hybrid's on the slab, corrected to the named method on a cluster that is cut from it, and so isn't independent of that hybrid's."}], "members": [{"member": "0, (*N)₃SiF, bond to *N (a back bond)", "note": "Its own record lists a doubt. In its adsorbed complex a proton is shared or has passed to a base.", "r²SCAN+rVV10": -1.83, "HSE06-D3(BJ)": -1.68, "rev-vdW-DF2": -1.75, "RPBE": -1.01}, {"member": "1, (*N)₂SiF₂, bond to *N (a back bond)", "note": "Its own record lists a doubt. In its adsorbed complex a proton is shared or has passed to a base.", "r²SCAN+rVV10": -1.69, "HSE06-D3(BJ)": -1.55, "rev-vdW-DF2": -1.61, "RPBE": -0.89, "ωB97M-V on a cluster": -1.47}, {"member": "2, (*N)SiF₃, bond to *N (a back bond)", "note": "Its own record lists a doubt. On its path the second molecule reacts by itself, and relays no proton, and the first only takes its place afterwards.", "r²SCAN+rVV10": -1.49, "CCSD(T) on a cluster": -1.34, "HSE06-D3(BJ)": -1.39, "rev-vdW-DF2": -1.41, "RPBE": -0.79, "ωB97M-V on a cluster": -1.4}], "agreement": {"margin": 0.03, "all methods but RPBE and ωB97M-V on a cluster and CCSD(T) on a cluster": {"on_each_member's_sign": {"agree": 3, "disagree": 0}, "on_each_pair's_order": {"agree": 3, "disagree": 0}}, "all methods": {"on_each_member's_sign": {"agree": 3, "disagree": 0}, "on_each_pair's_order": {"agree": 3, "disagree": 0}}, "HSE06-D3(BJ) against r²SCAN+rVV10": {"on_each_member's_sign": {"agree": 3, "disagree": 0}, "on_each_pair's_order": {"agree": 3, "disagree": 0}, "mean_difference": 0.13, "mean_absolute_difference_as_percent_of_the_mean_size": 7.8, "mean_absolute_difference_in_changes_between_members_as_percent_of_their_mean_size": 14.7}, "rev-vdW-DF2 against r²SCAN+rVV10": {"on_each_member's_sign": {"agree": 3, "disagree": 0}, "on_each_pair's_order": {"agree": 3, "disagree": 0}, "mean_difference": 0.08, "mean_absolute_difference_as_percent_of_the_mean_size": 4.8, "mean_absolute_difference_in_changes_between_members_as_percent_of_their_mean_size": 0.0}, "RPBE against r²SCAN+rVV10": {"on_each_member's_sign": {"agree": 3, "disagree": 0}, "on_each_pair's_order": {"agree": 3, "disagree": 0}, "mean_difference": 0.773, "mean_absolute_difference_as_percent_of_the_mean_size": 46.3, "mean_absolute_difference_in_changes_between_members_as_percent_of_their_mean_size": 35.3}, "ωB97M-V on a cluster against r²SCAN+rVV10": {"on_each_member's_sign": {"agree": 2, "disagree": 0}, "on_each_pair's_order": {"agree": 1, "disagree": 0}, "mean_difference": 0.155, "mean_absolute_difference_as_percent_of_the_mean_size": 9.7, "mean_absolute_difference_in_changes_between_members_as_percent_of_their_mean_size": 65.0}}}, {"quantity": "the reaction energy, in eV", "methods_and_checks": [{"for": ["0, (*N)₃SiF, bond to *N (a back bond)"], "about": "Plane-wave PAW DFT on slabs in VASP 6.6.1, with no zero-point terms. A learned potential proposed the structures, r²SCAN+rVV10 converged them, and any other method is a single point on those. Where 17 saddles from the same search were set against experiments, mostly for small molecules on silicon and metals, r²SCAN+rVV10's energy from the gas was off by 0.38 eV on average (70% of their mean size), and too low in 16. Against seven measured activation energies of eliminations from silanes, halodisilanes and germanes in the gas, r²SCAN+rVV10 with zero-point terms was off by 0.18 eV on average (8%), and missed our mark on the changes between like reactions (0.28 eV off, or about 100% of their mean size). On those molecules ωB97M-V (7%) and CCSD(T) (5%) met our marks. The highest step of one atom's removal didn't predict the measured activation energies of eight whole etches of Si and SiO₂, and missed our mark. Three of those, all by halogens or their atoms, had a stage for which no path to a stable product was found, and the other five were off by 0.8 eV on average (about 80%). These checks, and any counts of repeated searches, are from calculations in our DFT code, another code. The quickest 26 of 28 steps that were searched afresh in both codes had the same sort of outcome, though in one a search found only a part of the path. Their r²SCAN+rVV10 barriers and other energies differed by a mean 0.018 eV (under 2%), and by at most 0.05 eV but for two reaction energies (0.13 and 0.28 eV), whose searches probably found different products. The other 2 weren't compared. RPBE has no dispersion term, so can put a state that dispersion binds, as it does a large adsorbed molecule, far too high. The methods' agreement is therefore also counted without it."}, {"for": ["1, (*N)₂SiF₂, bond to *N (a back bond)", "2, (*N)SiF₃, bond to *N (a back bond)"], "about": "Plane-wave PAW DFT on slabs in VASP 6.6.1, with no zero-point terms. A learned potential proposed the structures, r²SCAN+rVV10 converged them, and any other method is a single point on those. Where 17 saddles from the same search were set against experiments, mostly for small molecules on silicon and metals, r²SCAN+rVV10's energy from the gas was off by 0.38 eV on average (70% of their mean size), and too low in 16. Against seven measured activation energies of eliminations from silanes, halodisilanes and germanes in the gas, r²SCAN+rVV10 with zero-point terms was off by 0.18 eV on average (8%), and missed our mark on the changes between like reactions (0.28 eV off, or about 100% of their mean size). On those molecules ωB97M-V (7%) and CCSD(T) (5%) met our marks. The highest step of one atom's removal didn't predict the measured activation energies of eight whole etches of Si and SiO₂, and missed our mark. Three of those, all by halogens or their atoms, had a stage for which no path to a stable product was found, and the other five were off by 0.8 eV on average (about 80%). These checks, and any counts of repeated searches, are from calculations in our DFT code, another code. The quickest 26 of 28 steps that were searched afresh in both codes had the same sort of outcome, though in one a search found only a part of the path. Their r²SCAN+rVV10 barriers and other energies differed by a mean 0.018 eV (under 2%), and by at most 0.05 eV but for two reaction energies (0.13 and 0.28 eV), whose searches probably found different products. The other 2 weren't compared. RPBE has no dispersion term, so can put a state that dispersion binds, as it does a large adsorbed molecule, far too high. The methods' agreement is therefore also counted without it. A value “on a cluster” is a hybrid's on the slab, corrected to the named method on a cluster that is cut from it, and so isn't independent of that hybrid's."}], "members": [{"member": "0, (*N)₃SiF, bond to *N (a back bond)", "note": "Its own record lists a doubt. In its adsorbed complex a proton is shared or has passed to a base.", "r²SCAN+rVV10": -1.23, "HSE06-D3(BJ)": -1.06, "rev-vdW-DF2": -1.03, "RPBE": -0.6}, {"member": "1, (*N)₂SiF₂, bond to *N (a back bond)", "note": "Its own record lists a doubt. In its adsorbed complex a proton is shared or has passed to a base. It's to the lowest product found, which is at another bond or site than the path. The path's own is -0.26 eV in r²SCAN+rVV10.", "r²SCAN+rVV10": -1.44, "HSE06-D3(BJ)": -1.26, "rev-vdW-DF2": -1.25, "RPBE": -1.15}, {"member": "2, (*N)SiF₃, bond to *N (a back bond)", "note": "Its own record lists a doubt. On its path the second molecule reacts by itself, and relays no proton, and the first only takes its place afterwards.", "r²SCAN+rVV10": -0.49, "CCSD(T) on a cluster": -0.51, "HSE06-D3(BJ)": -0.34, "rev-vdW-DF2": -0.45, "RPBE": -1.09, "ωB97M-V on a cluster": -0.39}], "agreement": {"margin": 0.03, "all methods but RPBE and CCSD(T) on a cluster and ωB97M-V on a cluster": {"on_each_member's_sign": {"agree": 3, "disagree": 0}, "on_each_pair's_order": {"agree": 3, "disagree": 0}}, "all methods": {"on_each_member's_sign": {"agree": 3, "disagree": 0}, "on_each_pair's_order": {"agree": 2, "disagree": 1}}, "HSE06-D3(BJ) against r²SCAN+rVV10": {"on_each_member's_sign": {"agree": 3, "disagree": 0}, "on_each_pair's_order": {"agree": 3, "disagree": 0}, "mean_difference": 0.167, "mean_absolute_difference_as_percent_of_the_mean_size": 15.8, "mean_absolute_difference_in_changes_between_members_as_percent_of_their_mean_size": 3.2}, "rev-vdW-DF2 against r²SCAN+rVV10": {"on_each_member's_sign": {"agree": 3, "disagree": 0}, "on_each_pair's_order": {"agree": 3, "disagree": 0}, "mean_difference": 0.143, "mean_absolute_difference_as_percent_of_the_mean_size": 13.6, "mean_absolute_difference_in_changes_between_members_as_percent_of_their_mean_size": 16.8}, "RPBE against r²SCAN+rVV10": {"on_each_member's_sign": {"agree": 3, "disagree": 0}, "on_each_pair's_order": {"agree": 2, "disagree": 1}, "mean_difference": 0.107, "mean_absolute_difference_as_percent_of_the_mean_size": 48.1, "mean_absolute_difference_in_changes_between_members_as_percent_of_their_mean_size": 129.5}}}]}